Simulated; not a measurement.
{"material": "amorphous As₃₃Ga₁₂Se₅₅", "nominal_atomic_percent": {"As": 33.0, "Ga": 12.0, "Se": 55.0}, "how_its_cells_were_made": "A learned potential (a NEP) cooled 6 melts of about 100 atoms (starting temperature 1200 K) at 0.7 K/ps, under 0.3 GPa, and another, PET-MAD, annealed them. VASP, in r²SCAN+rVV10 without spin, then relaxed each glass's atoms and volume at 0 K. The melts were cooled under a load, which was chosen to bring six trial glasses near their measured densities. So fast a quench leaves more disorder than a real glass has, and the composition may really crystallise or unmix.", "cell": "Number 5 of 6. One cell's values scatter about the glass's.", "atoms_in_the_cell": {"As": 32, "Ga": 12, "Se": 54}, "structure": {"method": "A learned potential's quench, last relaxed in r²SCAN+rVV10 by our DFT code.", "cubic_cell_side_angstrom": 14.091, "positions_angstrom": {"As": [[13.56, 12.47, 5.85], [4.7, 3.99, 3.36], [4.74, 9.69, 3.41], [12.51, 4.15, 10.05], [2.45, 5.99, 9.85], [6.44, 11.06, 8.3], [7.19, 7.21, 8.88], [1.65, 5.41, 13.33], [9.41, 4.51, 13.24], [3.77, 14.06, 0.51], [2.95, 9.12, 0.7], [4.7, 11.47, 5.21], [10.72, 13.8, 7.66], [7.89, 5.61, 10.72], [10.9, 7.04, 8.43], [6.56, 5.34, 5.85], [0.89, 1.44, 0.1], [5.82, 6.24, 3.66], [8.99, 5.49, 5.38], [2.78, 4.46, 4.87], [14.07, 11.52, 11.97], [11.66, 5.49, 13.8], [12.43, 10.17, 6.37], [0.23, 2.08, 4.51], [2.99, 8.94, 7.46], [0.86, 4.13, 3.26], [7.95, 7.81, 11.99], [0.41, 7.32, 9.21], [4.59, 12.76, 8.73], [9.74, 2.59, 10.03], [9.05, 7.99, 5.52], [13.19, 5.52, 4.38]], "Ga": [[6.53, 13.68, 2.44], [0.83, 11.44, 8.64], [6.08, 10.19, 13.76], [4.84, 6.18, 12.87], [7.52, 0.57, 8.22], [7.41, 13.13, 11.43], [8.78, 11.92, 0.35], [11.67, 11.1, 3.43], [11.12, 7.68, 2.37], [9.48, 1.27, 1.27], [12.13, 12.97, 0.08], [13.39, 0.78, 9.64]], "Se": [[4.63, 13.45, 3.88], [8.73, 0.03, 3.15], [13.68, 5.26, 8.22], [8.9, 13.98, 13.28], [5.72, 1.24, 0.9], [9.28, 1.4, 6.81], [6.94, 11.27, 1.72], [0.87, 7.94, 6.92], [5.85, 4.62, 11.4], [11.44, 7.73, 6.12], [11.41, 5.32, 2.86], [6.51, 7.63, 13.99], [6.08, 8.48, 10.58], [5.3, 0.54, 7.46], [10.43, 11.24, 5.51], [2.38, 2.25, 5.67], [12.55, 10.78, 8.69], [9.66, 5.1, 7.69], [8.95, 8.39, 3.2], [3.94, 6.83, 8.23], [2.42, 9.89, 9.59], [7.99, 10.81, 12.38], [4.16, 7.68, 4.65], [0.98, 13.24, 10.3], [0.22, 3.77, 0.98], [12.94, 0.69, 7.15], [8.66, 3.51, 1.21], [10.92, 11.1, 1.13], [12.86, 8.99, 3.37], [12.64, 3.48, 5.56], [0.45, 12.49, 14.08], [6.97, 11.35, 5.95], [6.28, 3.09, 4.96], [11.86, 1.02, 1.04], [3.65, 4.88, 0.43], [12.45, 6.06, 11.5], [7.55, 1.65, 10.41], [2.84, 7.3, 11.93], [9.18, 8.59, 9.1], [11.78, 12.03, 11.95], [13.46, 12.81, 3.58], [2.86, 1.4, 12.85], [0.21, 2.67, 10.73], [2.58, 10.42, 2.7], [0.51, 6.89, 0.83], [10.97, 0.41, 10.09], [3.85, 10.67, 13.15], [10.93, 7.75, 14.04], [5.03, 13.16, 11.06], [1.69, 12.31, 6.55], [10.62, 2.68, 12.28], [8.27, 12.43, 9.1], [0.67, 9.03, 14.06], [2.08, 0.84, 2.09]]}}, "density": {"method": "The volume that VASP's r²SCAN+rVV10 gave after the learned potential's quench.", "known_error": "It was about 4% under the measured density in 32 chalcogenide glasses and films.", "g_per_cm3": 4.45}, "thermal_conductivity": {"method": "Calculated by the harmonic theory of Allen and Feldman, in r²SCAN+rVV10 without spin, by our plane-wave PAW DFT code. That relaxed the cell's atoms again at its volume, to 0.003 eV/Å, and found its force constants by perturbation theory, at 420 eV and Γ. They were interpolated to 4×4×4 wavevectors, with the long-ranged forces of the Born charges. A mode's diffusivity sums its couplings to the others by the heat flux, and we gave that sum's delta function a Gaussian's standard deviation of 0.42 meV, which is four spacings of the lower half of the modes. The modes have Bose–Einstein statistics, and the structure is frozen at every temperature. Anharmonicity, the long free paths of sound waves, any electrons' heat and a film's interfaces are left out.", "known_error": "It usually reads low, and it failed its check on changes. For about 35 chalcogenide glasses and films at room temperature, it gave a median of about 0.75 of the measured value, and 0.6 to 1.15 for eight in ten. Most bulk selenides read about 0.7, as did Ge₂Sb₂Te₅, the best-measured film, while one laboratory's films and two Te-rich glasses mostly read high. It followed the changes among bulk Ge–Ga–Se glasses, but among like tellurides it did worse than assuming none. Other temperatures are unchecked, and many such glasses soften or crystallise below 600 K.", "at_300_k_w_per_m_k": 0.155, "along_x_y_and_z_at_300_k_w_per_m_k": [0.151, 0.145, 0.169], "by_temperature_w_per_m_k": {"100 K": 0.136, "150 K": 0.147, "200 K": 0.151, "250 K": 0.154, "300 K": 0.155, "400 K": 0.157, "500 K": 0.157, "600 K": 0.158}}, "dielectric_response": {"method": "Perturbation theory in r²SCAN+rVV10 by our DFT code, on one shifted k-point, with the ions' part from the harmonic modes at Γ. One soft mode can dominate that part in a cell.", "known_error": "These weren't checked against measurements, and defect levels in a quenched cell's gap can inflate them. In 99 chalcogenide cells the electronic constant was a median 6% above that of a method in VASP, and the static one 9%. In this cell, the program warned that the k-points may be too few for this response.", "electronic_dielectric_constant": 8.32, "static_dielectric_constant": 12.8, "mean_born_charges_e": {"As": 1.43, "Ga": 2.5, "Se": -1.41}}, "run_times": ["r²SCAN+rVV10 relaxation, perturbation theory with a field and Allen–Feldman sums in our DFT code (98 atoms): 3,064 s on 16 vCPUs (AMD EPYC)."]}